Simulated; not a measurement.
{"formula": "ZrNb3S6", "space_group": "P6_322", "property": "Bader charges", "method": {"name": "r²SCAN, with Bader's analysis of the density", "program": "our DFT code", "known_error": "In our tests on over 100 crystals, our DFT code's and VASP's mean charges of an element differed by 0.01 e in the median, and by about 0.3 e at most, in perchlorates, where our DFT code's match a calculation with all the electrons."}, "notes": ["A Bader charge is not an oxidation state: in a salt it's usually smaller, and in an alloy it also counts how the atoms share the space.", "Our own script averages the atoms' charges, and gives any maximum of the density on a bond between two like atoms of a non-metal or metalloid to those atoms.", "Electrons between the atoms, as in an electride, count as an atom's unless the density has a maximum there.", "The remaining notes are on the crystal's structure and ground state.", "r²SCAN can give a metal moments that are too large, or that the real one lacks, and can choose the wrong order."], "caution": "The crystal's structure or ground state is in some doubt; see the notes after the results.", "structure": {"cell": {"a": 5.808, "c": 13.135}, "sites": [["Zr", "2c", "1/3", "2/3", 0.25], ["Nb", "2a", 0, 0, 0], ["Nb", "4f", "1/3", "2/3", 0.5012], ["S", "12i", 0.0007, 0.3323, 0.88]], "relaxed_in": "r²SCAN", "starting_structure": "a calculated one from the Open Quantum Materials Database"}, "values": {"mean_charges_e": {"Zr": 1.9, "Nb": 1.51, "S": -1.07}, "mean_basin_volumes_Å3": {"Zr": 14.3, "Nb": 13.4, "S": 22.9}}, "ground_state": {"method": "r²SCAN", "program": "our DFT code", "energy_above_hull_meV_per_atom": 7, "magnetic_order": "ferromagnetic", "kind_of_order_is_decided_in_this_method": false}, "notes_on_the_results": {"notes": ["The remaining notes are on the crystal's structure and ground state.", "The magnetic order is undecided, since the lowest states are too close to rank with confidence.", "The ground state's bands, in r²SCAN, touch or overlap only slightly, and that functional can close a real gap."]}, "run_times": {"this_property": ["Our DFT code, r²SCAN single point with Bader charges (20 atoms, 240 k-points, spin-polarised): 3.0 min on 16 vCPUs (Intel Xeon)."]}}